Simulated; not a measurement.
{"formula": "CaZnSi", "space_group": "P6_3/mmc", "property": "surface energy and work function", "of": {"face": "(1 0 -1 0)", "termination": "half a plane of Ca, with ZnSi at 1.21 Å beneath it as cut"}, "method": {"name": "r²SCAN on a slab", "program": "dft", "known_error": "In our r²SCAN tests, work functions were 0.2 eV too low on average and up to 0.7 (37 faces of 16 crystals), and five elements' mean surface energies within 21% of measurement; compounds' are untested."}, "notes": ["The surface stress is rough: in our test on one face of a metal, it went from 0.8 to 1.9 N/m with the mesh and the thickness.", "The cut leaves half of one plane on each side, and a face that ends in a whole plane can have very different values.", "The cut breaks 17.3 Ca–Si (3.19 Å), 17.3 Ca–Zn (3.19 Å) and 5.8 Zn–Si (2.42 Å) bonds per nm², for the two new faces together.", "The slab is bare and stoichiometric. A learned potential (PET-OMat) chose its cut and starting positions, from which r²SCAN relaxed it, with its middle held. A reconstruction may have been missed, and no other thickness was tried."], "caution": "The crystal's structure or ground state is in some doubt; see the notes after the results.", "structure": {"cell": {"a": 4.195, "c": 8.285}, "sites": [["Ca", "2a", 0, 0, 0], ["Zn", "2c", "1/3", "2/3", 0.25], ["Si", "2d", "1/3", "2/3", 0.75]], "relaxed_in": "r²SCAN", "starting_structure": "a calculated one from the Materials Project", "slab": {"atoms": 24, "thickness_A": 14.5, "surface_cell": {"a": 4.19, "b": 8.28, "gamma": 90.0}}}, "values": {"surface_energy_J_per_m2": 1.38, "work_function_eV": 2.13, "tensile_surface_stress_averaged_over_directions_N_per_m": -0.5, "outer_atoms_move_out_from_slab_middle_A": {"Ca": -0.01}}, "ground_state": {"method": "r²SCAN", "program": "dft", "energy_above_hull_meV_per_atom": 0, "magnetic_order": "none"}, "notes_on_the_results": {"notes": ["Another cut of this face gives 1.37 J/m², as the mean of its two sides.", "The remaining notes are on the crystal's structure and ground state.", "Learned potentials relaxed some other structures of this formula and put them higher, and DFT didn't calculate them, so one may still be lower."]}, "run_times": {"this_property": ["The learned potential PET-OMat, first guess at the structure, which DFT may not use (6 atoms): 8 s on 4 vCPUs (Intel Xeon).", "The learned potential PET-OMat, screening and relaxations of candidate slabs, 3 runs (at most 112 atoms): from 28 s (1 face) to 3.7 min (13 faces) on 16 vCPUs (Intel Xeon), summing to 5.1 min.", "r²SCAN relaxation in a fixed cell, 5 runs (cell with vacuum, 5 steps): from 14 s (12 atoms, 81 k-points) to 55 s (24 atoms, 45 k-points) on 16 vCPUs (AMD EPYC), summing to 3.0 min.", "r²SCAN single point, 5 runs: from 20 s (12 atoms, 832 k-points) to 49 s (24 atoms, 91 k-points, cell with vacuum) on 16 vCPUs (AMD EPYC), summing to 3.2 min.", "r²SCAN single point, 4 runs: from 11 s (6 atoms, 1,352 k-points) to 53 s (6 atoms, 1,560 k-points) on 4 vCPUs (AMD EPYC), summing to 2.4 min.", "Together these used 3.2 vCPU-hours.", "These runs were for 5 cuts of its faces together."]}}